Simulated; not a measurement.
{"formula": "Y6Pt13Ga4", "space_group": "Im-3m", "property": "shifts of the vibrations at Γ with pressure", "method": {"name": "harmonic modes at Γ, from force constants by perturbation theory in r²SCAN, in cells with 2% less and more volume, with the shape and atoms relaxed", "program": "The DFT code, with our own scripts for the modes and their slopes", "known_error": "In our only test on a metal, Sb, the slope was nearly twice the measured one, while in 14 insulators without moments, half of 62 measured slopes, all under 10 cm⁻¹ per GPa, were met within 0.4."}, "notes": ["A Grüneisen parameter is −d ln ν/d ln V, and a slope is that times the frequency over the bulk modulus, both at zero pressure and 0 K.", "Under 50 cm⁻¹ neither a Grüneisen parameter nor a slope counts as a value, since a small error in the forces can change them much.", "In our tests, two codes' Grüneisen parameters differed by up to 0.15 for lines above 170 cm⁻¹, and mostly by up to 0.4 for those from 90 to 150, and none under 90 was compared. For a line near 90 cm⁻¹ that pressure softens fast, they were −5.9 and −4.4.", "In our tests on 20 non-magnetic metals in r²SCAN, 1.5 times the k-points along each axis changed the highest line's Grüneisen parameter by 3% or less in 18, and by 10 and 14% in the other two.", "The k-points can move a metal's low modes far: in our tests a denser mesh raised one by half in one metal, and made a large imaginary one real in another.", "The values leave out spin–orbit coupling."], "caution": "Some of these results are doubtful; see the notes after them.", "structure": {"cell": {"a": 9.498}, "sites": [["Y", "12e", 0.3009, 0, 0], ["Pt", "2a", 0, 0, 0], ["Pt", "24h", 0, 0.3218, 0.3218], ["Ga", "8c", 0.25, 0.25, 0.25]], "relaxed_in": "r²SCAN", "starting_structure": "a measured one from the Crystallography Open Database"}, "values": {"highest_mode_slope_cm-1_per_GPa": 3.3, "highest_mode_gruneisen_parameter": 2.21, "least_gruneisen_parameter_of_modes_from_50_cm-1": 0.2, "modes": [{"frequency_cm-1": 13, "symmetry": "A2g", "allowed_in": "neither Raman nor infrared", "gruneisen_parameter": null, "slope_cm-1_per_GPa": null, "kinetic_energy_and_motion": "Pt 100%"}, {"frequency_cm-1": 58, "symmetry": "T1u", "allowed_in": "infrared", "gruneisen_parameter": 0.8, "slope_cm-1_per_GPa": 0.3, "kinetic_energy_and_motion": "Pt 90%"}, {"frequency_cm-1": 69, "symmetry": "A2u", "allowed_in": "neither Raman nor infrared", "gruneisen_parameter": 0.2, "slope_cm-1_per_GPa": 0.1, "kinetic_energy_and_motion": "Ga 53%, Pt 47%"}, {"frequency_cm-1": 70, "symmetry": "T2u", "allowed_in": "neither Raman nor infrared", "gruneisen_parameter": 1.2, "slope_cm-1_per_GPa": 0.5, "kinetic_energy_and_motion": "Pt 91%"}, {"frequency_cm-1": 72, "symmetry": "Eg", "allowed_in": "Raman", "gruneisen_parameter": 1.2, "slope_cm-1_per_GPa": 0.5, "kinetic_energy_and_motion": "Pt 94%"}, {"frequency_cm-1": 72, "symmetry": "T1g", "allowed_in": "neither Raman nor infrared", "gruneisen_parameter": 2.5, "slope_cm-1_per_GPa": 1.2, "kinetic_energy_and_motion": "Pt 100%"}, {"frequency_cm-1": 75, "symmetry": "T1u", "allowed_in": "infrared", "gruneisen_parameter": 1.0, "slope_cm-1_per_GPa": 0.5, "kinetic_energy_and_motion": "Pt 72%, Y 19%"}, {"frequency_cm-1": 76, "symmetry": "T2g", "allowed_in": "Raman", "gruneisen_parameter": 1.3, "slope_cm-1_per_GPa": 0.6, "kinetic_energy_and_motion": "Pt 98%"}, {"frequency_cm-1": 92, "symmetry": "A1g", "allowed_in": "Raman", "gruneisen_parameter": 1.1, "slope_cm-1_per_GPa": 0.6, "kinetic_energy_and_motion": "Pt 100%"}, {"frequency_cm-1": 96, "symmetry": "T1u", "allowed_in": "infrared", "gruneisen_parameter": 0.8, "slope_cm-1_per_GPa": 0.5, "kinetic_energy_and_motion": "Ga 67%, Pt 25%"}, {"frequency_cm-1": 102, "symmetry": "A2u", "allowed_in": "neither Raman nor infrared", "gruneisen_parameter": 2.1, "slope_cm-1_per_GPa": 1.4, "kinetic_energy_and_motion": "Pt 53%, Ga 47%"}, {"frequency_cm-1": 108, "symmetry": "Eu", "allowed_in": "neither Raman nor infrared", "gruneisen_parameter": 2.3, "slope_cm-1_per_GPa": 1.6, "kinetic_energy_and_motion": "Pt 70%, Ga 30%"}, {"frequency_cm-1": 114, "symmetry": "T1g", "allowed_in": "neither Raman nor infrared", "gruneisen_parameter": 2.3, "slope_cm-1_per_GPa": 1.7, "kinetic_energy_and_motion": "Y 75%, Pt 25%"}, {"frequency_cm-1": 120, "symmetry": "T1u", "allowed_in": "infrared", "gruneisen_parameter": 2.4, "slope_cm-1_per_GPa": 1.8, "kinetic_energy_and_motion": "Pt 72%, Ga 16%"}, {"frequency_cm-1": 125, "symmetry": "T2u", "allowed_in": "neither Raman nor infrared", "gruneisen_parameter": 2.3, "slope_cm-1_per_GPa": 1.8, "kinetic_energy_and_motion": "Y 68%, Pt 28%"}, {"frequency_cm-1": 128, "symmetry": "T2g", "allowed_in": "Raman", "gruneisen_parameter": 2.4, "slope_cm-1_per_GPa": 1.9, "kinetic_energy_and_motion": "Y 80%, Pt 20%"}, {"frequency_cm-1": 138, "symmetry": "T1u", "allowed_in": "infrared", "gruneisen_parameter": 2.5, "slope_cm-1_per_GPa": 2.2, "kinetic_energy_and_motion": "Y 66%, Pt 17%, Ga 17%"}, {"frequency_cm-1": 150, "symmetry": "Eg", "allowed_in": "Raman", "gruneisen_parameter": 2.4, "slope_cm-1_per_GPa": 2.2, "kinetic_energy_and_motion": "Pt 73%, Y 27%"}, {"frequency_cm-1": 156, "symmetry": "T1u", "allowed_in": "infrared", "gruneisen_parameter": 2.7, "slope_cm-1_per_GPa": 2.7, "kinetic_energy_and_motion": "Y 73%, Pt 26%"}, {"frequency_cm-1": 156, "symmetry": "T1g", "allowed_in": "neither Raman nor infrared", "gruneisen_parameter": 2.5, "slope_cm-1_per_GPa": 2.5, "kinetic_energy_and_motion": "Pt 75%, Y 25%"}, {"frequency_cm-1": 158, "symmetry": "T2u", "allowed_in": "neither Raman nor infrared", "gruneisen_parameter": 2.6, "slope_cm-1_per_GPa": 2.6, "kinetic_energy_and_motion": "Pt 78%, Y 16%"}, {"frequency_cm-1": 161, "symmetry": "T2g", "allowed_in": "Raman", "gruneisen_parameter": 2.4, "slope_cm-1_per_GPa": 2.5, "kinetic_energy_and_motion": "Pt 82%, Y 18%"}, {"frequency_cm-1": 163, "symmetry": "Eg", "allowed_in": "Raman", "gruneisen_parameter": 2.1, "slope_cm-1_per_GPa": 2.2, "kinetic_energy_and_motion": "Y 66%, Pt 34%"}, {"frequency_cm-1": 178, "symmetry": "A1g", "allowed_in": "Raman", "gruneisen_parameter": 2.17, "slope_cm-1_per_GPa": 2.5, "kinetic_energy_and_motion": "Y 100%"}, {"frequency_cm-1": 230, "symmetry": "T1u", "allowed_in": "infrared", "gruneisen_parameter": 2.19, "slope_cm-1_per_GPa": 3.2, "kinetic_energy_and_motion": "Ga 77%, Pt 23%"}, {"frequency_cm-1": 233, "symmetry": "T2u", "allowed_in": "neither Raman nor infrared", "gruneisen_parameter": 1.88, "slope_cm-1_per_GPa": 2.8, "kinetic_energy_and_motion": "Ga 86%"}, {"frequency_cm-1": 236, "symmetry": "Eu", "allowed_in": "neither Raman nor infrared", "gruneisen_parameter": 2.21, "slope_cm-1_per_GPa": 3.3, "kinetic_energy_and_motion": "Ga 70%, Pt 30%"}], "bulk_modulus_GPa": 158}, "ground_state": {"method": "r²SCAN", "program": "dft", "energy_above_hull_meV_per_atom": 0, "magnetic_order": "none"}, "notes_on_the_results": {"notes": ["If it's really a metal, free electrons largely hide the infrared lines.", "The lowest frequency is too near zero to tell whether the crystal would distort, since for such a vibration a real one under 20 cm⁻¹ can't be told from an imaginary one.", "A separate calculation of its harmonic spectrum, by frozen waves, found no imaginary mode at its own wavevectors."]}, "run_times": {"this_property": ["r²SCAN relaxation in a fixed cell, 3 runs (23 atoms, 6×6×6 k-mesh): from 16 s to 44 s (both of those: 3 steps) on 16 vCPUs (Intel Xeon), summing to 82 s.", "r²SCAN DFPT Γ-point phonons with their ground state, 3 runs (23 atoms, 6×6×6 k-mesh): 64 to 74 min each on 16 vCPUs (Intel Xeon), summing to 3.4 h.", "Together these used 55 vCPU-hours."]}}